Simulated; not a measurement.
{"formula": "C14H18MgO6", "space_group": "P2_1/c", "property": "band gap under pressure", "method": {"name": "r²SCAN+rVV10, from cells of slightly less and more volume with the shape and atoms relaxed, at 0 K", "program": "dft", "known_error": "In our tests of r²SCAN on nine mostly stiff crystals without moments, the gap's dE/d ln V was on average 1.0 eV from the measured one and its dE/dP 7 meV per GPa, though a soft crystal's error per GPa can be many times that."}, "notes": ["Its molecules, chains or layers are only weakly bound to one another, so the modulus, and any slope per GPa, is rough.", "The remaining notes are on the crystal's structure and ground state.", "The gap in r²SCAN+rVV10 is typically 20 to 30% too narrow, by our tests."], "caution": "Some of these results are doubtful; see the notes after them.", "values": {"gap_slope_with_pressure_meV_per_GPa": -25.8, "gap_slope_with_log_volume_eV": 0.28, "least_direct_gap_slope_with_log_volume_eV": 0.04, "hydrostatic_bulk_modulus_GPa": 10.9}, "structure": {"cell": {"a": 7.63, "b": 12.396, "c": 7.253, "beta": 101.64}, "sites": [["Mg", "2a", 0, 0, 0], ["H", "4e", 0.1284, 0.3018, 1.1271], ["H", "4e", 0.3002, 0.12, 0.5553], ["H", "4e", 0.2502, 0.2535, 0.469], ["H", "4e", 0.3098, 0.5938, 0.8124], ["H", "4e", 0.4147, 0.657, 0.6473], ["H", "4e", 0.4518, -0.02, 0.6639], ["H", "4e", 0.4701, 0.6613, 0.1657], ["H", "4e", 0.4173, 0.7209, 0.866], ["H", "4e", 0.4605, 0.0842, 0.1238], ["C", "4e", 0.0659, 0.1315, 0.3457], ["C", "4e", 0.1191, 0.6677, 0.2005], ["C", "4e", 0.1579, 0.7213, 0.6709], ["C", "4e", 0.1936, 0.1785, 0.511], ["C", "4e", 0.2532, 0.5903, 0.2855], ["C", "4e", 0.337, 0.6722, 0.7561], ["C", "4e", 0.4396, 0.5926, 0.2459], ["O", "4e", 0.0393, 0.6572, 0.5922], ["O", "4e", 0.1248, 0.0582, 0.2572], ["O", "4e", 0.2199, 0.5112, 0.3801]], "relaxed_in": "r²SCAN+rVV10", "starting_structure": "a measured one from the Crystallography Open Database"}, "ground_state": {"method": "r²SCAN+rVV10", "program": "dft", "energy_above_hull_meV_per_atom": 167, "band_gap_eV": 3.45, "magnetic_order": "none"}, "notes_on_the_results": {"notes": ["With 2% less and more volume (steps of 0.02 in ln V), and the shape and atoms relaxed, the pressure changes by +0.25 and −0.19 GPa, which is a bulk modulus of 10.9 GPa. Each 1% of volume changes a by 0.31%, b by 0.03% and c by 0.68%, and the angles too.", "The r²SCAN+rVV10 gap changes by −3 meV when squeezed and by +8 meV when stretched, so dE/d ln V is 0.28 eV and dE/dP is −25.8 meV per GPa. The two sides differ, so that slope is rough.", "The least direct gap changes by +1 meV when squeezed and by +3 meV when stretched, so its dE/d ln V is 0.04 eV and its dE/dP is −4.0 meV per GPa. The two sides differ, so that slope is rough.", "A slope of under 1 eV in the volume is within the method's error, so even its sign is unsure.", "The remaining notes are on the crystal's structure and ground state.", "The crystal's relaxation moved far from the starting structure.", "Its volume ends 14% smaller and its cell's c ends 13% shorter than in the measured structure from which it began. The calculation leaves out thermal and zero-point expansion."]}, "run_times": {"this_property": ["r²SCAN+rVV10 relaxation in a fixed cell, 9 runs (78 atoms, 60 k-points): from 23 s (1 step) to 86 s (8 steps) on 16 vCPUs (AMD EPYC), summing to 9.4 min.", "r²SCAN+rVV10 single point with band energies, 3 runs (78 atoms): from 9 s (20 k-points, bands at 18 k-points) to 23 s (20 k-points, bands at 41 k-points) on 16 vCPUs (AMD EPYC), summing to 52 s.", "Together these used 2.7 vCPU-hours."]}}